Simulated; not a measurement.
{"formula": "Ba6RhPdAu", "space_group": "P-31c", "property": "electric field gradients and quadrupole couplings", "method": {"name": "r²SCAN", "program": "our DFT code", "known_error": "These runs use's own PAW data, which differ from the ground state's."}, "notes": ["The gradients are for atoms at rest. Vzz is the tensor's principal value of largest size. A coupling is the size of eQVzz/h, for the isotope's tabulated quadrupole moment Q (Stone, IAEA, INDC(NDS)-0833, 2021).", "Spin–orbit coupling is left out, which can move the gradients at and beside Au. In our tests it moved some heavy elements' by next to nothing, and Bi's in Bi₂Se₃ by over half."], "caution": "Some of these results are doubtful; see the notes after them.", "values": {"sites": {"Ba": {"Vzz_1e21_V_per_m2": -6.39, "asymmetry": 0.71, "isotope": "137Ba", "quadrupole_coupling_size_MHz": 36.5, "highest_NQR_line_MHz": 19.7}, "Rh": {"Vzz_1e21_V_per_m2": -0.51, "asymmetry": 0.0}, "Pd": {"Vzz_1e21_V_per_m2": -1.51, "asymmetry": 0.0, "isotope": "105Pd", "quadrupole_coupling_size_MHz": 24.1, "highest_NQR_line_MHz": 7.24}, "Au": {"Vzz_1e21_V_per_m2": -2.01, "asymmetry": 0.0, "Vzz_axis": "along c", "isotope": "197Au", "quadrupole_coupling_size_MHz": 26.5, "highest_NQR_line_MHz": 13.3}}}, "structure": {"cell": {"a": 7.839, "c": 15.147}, "sites": [["Ba", "12i", 0.0105, 0.3469, 0.1341], ["Rh", "2c", "1/3", "2/3", 0.25], ["Pd", "2d", "2/3", "1/3", 0.25], ["Au", "2b", 0, 0, 0]], "relaxed_in": "r²SCAN", "starting_structure": "a calculated one from the Alexandria database"}, "ground_state": {"method": "r²SCAN", "program": "our DFT code", "energy_above_hull_meV_per_atom": 10, "magnetic_order": "none", "kind_of_order_is_decided_in_this_method": false}, "notes_on_the_results": {"notes": ["By Löwdin's projections in our DFT code, Au's d orbitals hold 9.73 electrons, and dxy + dx²−y² − (dxz + dyz)/2 − dz² is +0.01, with z along the axis of Vzz. These counts move charge from anions to cations, so they compare only between sites with like neighbours, and to about 0.03 electron. A positive imbalance makes Vzz more positive, but uneven p orbitals, which aren't counted, often outweigh it.", "The gradient at Pd is what is left of large parts that cancel. In our repeats of gradients over 0.3 × 10²¹ V/m² that passed our other checks, our DFT code's and VASP's sizes differed by over a quarter at 3 of 36 sites of Pd.", "The gradient at Au is less sure than the known error says. Those of linear gold(I) were 11 to 38% too small, and those of square-planar gold(III) up to 1.9 mm/s off, most of all where the measured one is near zero.", "At Ba, Rh and Pd, a coarser mesh of k-points may change the gradient by up to a quarter, or by 0.04 × 10²¹ V/m² where it is small."]}, "run_times": {"this_property": ["Our DFT code, r²SCAN single point with electric field gradients (18 atoms, 320 k-points): 2.0 min on 4 vCPUs (Intel Xeon).", "Our DFT code, r²SCAN single point with electric field gradients on a coarser k-mesh as a check (18 atoms, 150 k-points): 2.0 min on 4 vCPUs (Intel Xeon).", "Our DFT code, r²SCAN single point (18 atoms, 150 k-points): 34 s on 16 vCPUs (AMD EPYC).", "Together these used 25 vCPU-minutes."]}}